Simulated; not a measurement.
{"material": "amorphous SiO₂/largely crystalline HfO₂ with an oxide layer of 75% Tb and 25% Sc", "family": "dipole layers between amorphous silica and largely crystalline hafnia", "design": {"dopant": "Sc", "codopant": "Tb", "share": 75}, "added_cations_1e14_per_cm2": {"Sc": 1.81, "Tb": 5.44}, "method": "Learned potentials made this structure. NEP89 quenched the two films, and PET-MAD relaxed them, and then, with every mass set to 25 u, melted the middle of the stack at 5000 K, held it at 3200 K for 4.5 ps, cooled it to 1400 K in 9 ps and then to 100 K, and relaxed it. r²SCAN in our DFT code at 500 eV (PAW, Γ point, dipole correction) then relaxed it for up to 12 steps, towards 0.12 eV/Å. Atoms tagged 0 stayed where the potentials put them, and those tagged 2 moved as one body. The undoped stacks' and crystalline oxides' values were calculated beforehand in our DFT code, with the same PAW files. A threshold shift is the vacuum step of a blank, which is the same stack with a layer of HfO₂, less this stack's. The learned potential is poor for open 4f shells, so it melted Y in place of Tb, and only the DFT relaxation tells the two apart. There Tb is trivalent, with its 4f electrons held in the core, so their levels are left out of the gap.", "check_against_measurements": "This method missed its check: for six elements, differences between mean shifts were 0.32 V off, where 0.25 was allowed and predicting no change gives 0.44. That supports a large change's direction, and not its size. The other quantities are unchecked. Measured with Sc alone, in other stacks: −0.05 V for a whole film of its oxide, with fixed charge taken out (Adachi et al., ECS Transactions 11(4), 157, 2007). No measured shift was compared for Tb.", "limits": "There is no silicon channel, gate metal or fixed charge, and the layer was put at the interface by hand. The potentials have no explicit long-range electrostatics. PET-MAD's energies favour large dipoles more than r²SCAN's do, so it probably exaggerates differences between layers. The slab's free faces can set its gap. The melt's height is fixed by an assumed volume for each oxide, which the added thickness mostly repeats.", "note": "This is one small glass. Its step scatters from glass to glass by 0.6 to 1.2 V, depending on the layer, so only the mean of many is a prediction. A state's shares are as our DFT code divides it among the atoms, and another division would give other shares.", "caution": "Some of these results are doubtful; see the notes after them.", "zero_of_the_shifts": "The blank only adds HfO₂ to HfO₂, which should shift nothing, yet its vacuum step lies 0.26 ± 0.05 V from that of the stack with no layer, for an unknown cause. So the zero of these shifts is unsure by about that much, and those from the blank were mostly more negative than the measured ones. This layer's mean shift is negative from the blank and positive from the stack with no layer, so the calculation doesn't show which way it moves a threshold.", "threshold_shift_of_all_cells_V": {"mean": -0.254, "standard_error": 0.078, "cells": 127, "mean_from_the_stack_with_no_layer": 0.014}, "r2SCAN": {"vacuum_step_hafnia_less_silica_eV": -3.605, "slab_gap_eV": 2.254, "highest_filled_state_shares": {"O": 0.95, "Si": 0.04, "Hf": 0.0, "Tb": 0.0, "Sc": 0.02}, "lowest_empty_state_shares": {"O": 0.4, "Si": 0.0, "Hf": 0.59, "Tb": 0.0, "Sc": 0.0}, "threshold_shift_V": 2.266, "largest_force_left_eV_per_angstrom": 0.102, "dopants": {"Sc": {"effective_coordination_number": 3.86, "oxygen_bond_angstrom": 1.995, "share_of_its_oxygens_on_Si": 0.88, "share_of_its_oxygens_on_Hf": 0.0}, "Tb": {"effective_coordination_number": 5.29, "oxygen_bond_angstrom": 2.276, "share_of_its_oxygens_on_Si": 0.52, "share_of_its_oxygens_on_Hf": 0.57}}, "Si_O_Si_bridges": 38, "oxygens_on_one_Si": 20, "O_O_bonds": 0}, "structure_from_the_learned_potentials": {"cell_angstrom": [10.5, 10.5, 30.0], "elements": "O Si O O O O Si O O O Si O O O Si O O Si O Si O Si O O O Si O Si Si O Si Si O O O O Si O O O O O Si O O O O O Si Si Si Si O O O O O O O O Si O O Si Si Si O O Si O Si O Hf O O O Hf Hf Hf O O O Hf Hf O O O Hf Hf O O Hf O O O O Hf O O Hf Hf Hf O O O O O O Hf O Hf O O O O O Hf O Hf Hf O Hf O Hf O O O O O O Hf O Hf O O O O O Hf Hf O O O O O Tb O O O Sc Sc O O O Tb O Tb Tb O O O O Tb Tb", "tags": "10101111011001011011101010001011110111000010000100101010010000010110110022222221112212211212111112211222112221112121212121212121221122121211121111111111111111111111", "positions_angstrom": [[9.13, 6.051, 13.17], [9.276, 6.598, 9.158], [2.175, 8.676, 11.261], [2.996, 5.014, 5.441], [6.44, 0.677, 11.506], [8.421, 2.502, 11.079], [2.021, 5.532, 15.812], [5.834, 2.973, 10.575], [1.563, 6.036, 7.172], [8.769, 6.216, 10.621], [9.67, 1.894, 11.913], [9.256, 2.443, 7.725], [2.486, 1.594, 9.165], [9.202, 4.408, 18.711], [8.118, 1.306, 7.614], [8.386, 8.396, 12.097], [3.483, 6.303, 15.871], [5.619, 5.34, 8.712], [4.556, 2.129, 12.933], [3.643, 9.098, 10.772], [9.422, 7.149, 15.551], [3.418, 9.474, 7.695], [4.298, 5.538, 12.554], [8.483, 7.932, 8.64], [1.645, 9.765, 17.411], [4.455, 5.193, 6.144], [5.246, 6.572, 5.782], [1.819, 4.564, 6.508], [1.944, 0.691, 16.65], [4.248, 5.209, 7.802], [5.195, 0.702, 12.564], [1.557, 2.657, 10.032], [6.171, 6.037, 17.034], [0.926, 5.727, 14.58], [0.328, 7.123, 9.104], [4.721, 7.915, 11.066], [9.093, 9.502, 13.022], [2.547, 3.54, 10.903], [0.644, 3.569, 9.013], [4.739, 2.2, 7.858], [10.146, 8.079, 6.73], [4.772, 8.794, 7.119], [8.249, 6.795, 12.03], [6.522, 4.073, 8.193], [7.016, 1.912, 6.58], [3.622, 9.763, 9.298], [6.17, 6.789, 8.24], [9.22, 0.363, 12.207], [5.922, 2.996, 7.102], [5.887, 7.631, 6.866], [6.989, 1.887, 10.525], [8.675, 8.676, 7.214], [3.474, 1.016, 16.135], [8.685, 10.321, 7.263], [0.541, 1.772, 10.993], [0.257, 4.085, 6.405], [2.465, 3.141, 7.03], [0.141, 9.035, 13.262], [2.119, 8.528, 7.548], [7.323, 1.287, 9.029], [10.026, 3.853, 7.859], [3.101, 0.407, 6.962], [5.366, 3.873, 5.842], [5.185, 6.438, 11.593], [0.922, 7.451, 7.611], [9.755, 5.869, 14.637], [6.688, 6.495, 12.184], [9.201, 5.213, 8.259], [5.138, 5.982, 15.71], [5.245, 5.459, 10.254], [3.167, 1.871, 7.71], [7.318, 8.254, 6.376], [9.778, 2.416, 23.029], [8.423, 9.42, 24.49], [3.172, 5.916, 24.5], [8.423, 5.916, 24.491], [9.791, 5.915, 23.023], [7.122, 4.163, 24.129], [9.791, 9.417, 23.021], [4.213, 0.726, 18.897], [6.83, 0.405, 19.283], [6.643, 4.088, 18.954], [1.876, 7.666, 24.13], [7.128, 7.666, 24.121], [3.782, 5.871, 20.676], [8.364, 0.68, 22.54], [5.973, 2.418, 24.558], [0.106, 2.622, 18.817], [0.073, 9.26, 18.817], [3.115, 4.158, 22.549], [4.332, 2.451, 20.892], [1.868, 0.668, 24.137], [5.811, 9.35, 16.923], [6.642, 8.066, 19.422], [1.763, 2.219, 20.325], [5.698, 7.27, 14.913], [8.225, 7.484, 20.479], [0.721, 2.416, 24.559], [5.644, 4.164, 22.745], [8.081, 4.214, 20.459], [5.689, 2.244, 19.239], [4.539, 5.916, 23.027], [0.395, 4.164, 22.747], [5.983, 5.921, 24.549], [0.926, 0.722, 15.372], [9.561, 2.581, 20.774], [3.127, 7.668, 22.545], [5.642, 0.67, 22.745], [4.526, 2.418, 23.036], [9.234, 9.352, 20.771], [5.362, 9.48, 18.796], [9.568, 5.874, 20.875], [5.984, 9.415, 24.551], [6.958, 5.89, 20.759], [5.654, 7.668, 22.733], [5.926, 2.351, 17.185], [7.121, 0.669, 24.128], [9.255, 7.473, 18.757], [4.538, 9.418, 23.029], [2.971, 0.67, 20.478], [3.164, 2.419, 24.518], [2.906, 7.888, 20.406], [8.365, 4.157, 22.541], [2.935, 3.934, 20.322], [0.731, 5.92, 24.554], [1.726, 9.676, 20.254], [3.172, 9.419, 24.501], [7.086, 2.407, 20.735], [0.395, 0.67, 22.746], [3.114, 0.68, 22.55], [0.112, 5.945, 18.753], [1.144, 6.063, 17.074], [1.87, 4.163, 24.136], [8.415, 2.418, 24.509], [5.16, 4.34, 15.503], [0.405, 7.667, 22.736], [9.436, 2.525, 17.122], [8.378, 7.668, 22.536], [8.417, 0.813, 20.45], [4.083, 2.946, 16.559], [9.987, 0.692, 19.163], [0.731, 9.414, 24.552], [1.603, 1.985, 17.586], [1.189, 7.435, 19.528], [4.296, 9.439, 20.909], [0.372, 8.957, 15.436], [3.91, 10.343, 11.855], [5.568, 10.335, 13.862], [9.505, 9.357, 17.156], [1.875, 9.849, 12.736], [4.338, 3.677, 11.669], [3.989, 3.676, 18.541], [1.26, 4.409, 19.362], [2.454, 9.09, 14.453], [7.642, 3.865, 16.908], [10.026, 2.608, 13.302], [5.491, 6.078, 19.109], [4.474, 9.172, 15.136], [9.14, 4.561, 15.381], [4.049, 7.86, 18.798], [2.307, 3.923, 15.84], [8.54, 9.561, 14.545], [0.168, 2.82, 15.272], [7.71, 8.41, 16.16]]}, "structure_after_r2SCAN": {"cell_angstrom": [10.5, 10.5, 30.0], "elements": "O Si O O O O Si O O O Si O O O Si O O Si O Si O Si O O O Si O Si Si O Si Si O O O O Si O O O O O Si O O O O O Si Si Si Si O O O O O O O O Si O O Si Si Si O O Si O Si O Hf O O O Hf Hf Hf O O O Hf Hf O O O Hf Hf O O Hf O O O O Hf O O Hf Hf Hf O O O O O O Hf O Hf O O O O O Hf O Hf Hf O Hf O Hf O O O O O O Hf O Hf O O O O O Hf Hf O O O O O Tb O O O Sc Sc O O O Tb O Tb Tb O O O O Tb Tb", "tags": "10101111011001011011101010001011110111000010000100101010010000010110110022222221112212211212111112211222112221112121212121212121221122121211121111111111111111111111", "positions_angstrom": [[9.188, 6.319, 13.164], [9.276, 6.598, 9.158], [2.235, 8.642, 11.25], [2.996, 5.014, 5.441], [6.414, 0.745, 11.488], [8.357, 2.636, 11.002], [2.072, 5.648, 15.77], [5.746, 2.984, 10.525], [1.563, 6.036, 7.172], [8.768, 6.243, 10.627], [9.599, 1.982, 11.809], [9.256, 2.443, 7.725], [2.486, 1.594, 9.165], [9.207, 4.615, 18.669], [8.118, 1.306, 7.614], [8.274, 8.501, 11.994], [3.512, 6.456, 15.79], [5.619, 5.34, 8.712], [4.533, 2.189, 12.93], [3.697, 9.101, 10.761], [9.531, 7.33, 15.596], [3.418, 9.474, 7.695], [4.289, 5.586, 12.572], [8.483, 7.932, 8.64], [1.588, 9.962, 17.333], [4.455, 5.193, 6.144], [5.246, 6.572, 5.782], [1.819, 4.564, 6.508], [1.942, 0.911, 16.628], [4.248, 5.209, 7.802], [5.171, 0.768, 12.537], [1.532, 2.638, 10.017], [6.215, 6.245, 16.974], [0.91, 5.712, 14.578], [0.328, 7.123, 9.104], [4.794, 7.954, 11.096], [8.985, 9.617, 12.899], [2.469, 3.493, 10.975], [0.644, 3.569, 9.013], [4.739, 2.2, 7.858], [10.146, 8.079, 6.73], [4.772, 8.794, 7.119], [8.226, 6.888, 11.988], [6.522, 4.073, 8.193], [7.016, 1.912, 6.58], [3.622, 9.763, 9.298], [6.17, 6.789, 8.24], [9.026, 0.511, 12.153], [5.922, 2.996, 7.102], [5.887, 7.631, 6.866], [6.941, 1.942, 10.478], [8.675, 8.676, 7.214], [3.482, 1.148, 16.106], [8.685, 10.321, 7.263], [0.481, 1.721, 10.931], [0.257, 4.085, 6.405], [2.465, 3.141, 7.03], [0.061, 9.238, 13.104], [2.119, 8.528, 7.548], [7.323, 1.287, 9.029], [10.026, 3.853, 7.859], [3.101, 0.407, 6.962], [5.366, 3.873, 5.842], [5.201, 6.456, 11.602], [0.922, 7.451, 7.611], [9.759, 6.067, 14.631], [6.704, 6.469, 12.209], [9.201, 5.213, 8.259], [5.177, 6.126, 15.646], [5.234, 5.486, 10.261], [3.167, 1.871, 7.71], [7.318, 8.254, 6.376], [9.762, 2.631, 22.993], [8.408, 9.635, 24.453], [3.157, 6.131, 24.463], [8.407, 6.13, 24.454], [9.775, 6.13, 22.986], [7.106, 4.378, 24.092], [9.775, 9.632, 22.984], [4.218, 0.936, 18.866], [6.825, 0.596, 19.293], [6.659, 4.28, 18.926], [1.86, 7.88, 24.093], [7.112, 7.881, 24.084], [3.789, 6.088, 20.662], [8.349, 0.895, 22.503], [5.958, 2.633, 24.521], [0.137, 2.829, 18.76], [0.044, 9.475, 18.713], [3.099, 4.373, 22.512], [4.344, 2.659, 20.874], [1.853, 0.883, 24.1], [5.77, 9.509, 16.88], [6.643, 8.272, 19.38], [1.774, 2.449, 20.357], [5.718, 7.42, 14.847], [8.234, 7.699, 20.425], [0.705, 2.631, 24.522], [5.628, 4.378, 22.708], [8.101, 4.426, 20.412], [5.703, 2.442, 19.238], [4.523, 6.131, 22.99], [0.379, 4.378, 22.71], [5.967, 6.136, 24.513], [0.902, 1.045, 15.388], [9.573, 2.793, 20.745], [3.112, 7.883, 22.508], [5.627, 0.885, 22.708], [4.511, 2.632, 22.999], [9.229, 9.566, 20.747], [5.365, 9.686, 18.742], [9.575, 6.091, 20.846], [5.968, 9.629, 24.514], [6.974, 6.101, 20.709], [5.638, 7.882, 22.696], [5.949, 2.486, 17.196], [7.106, 0.884, 24.092], [9.254, 7.666, 18.704], [4.522, 9.633, 22.992], [2.956, 0.882, 20.43], [3.149, 2.634, 24.481], [2.891, 8.106, 20.353], [8.35, 4.372, 22.504], [2.939, 4.147, 20.281], [0.716, 6.134, 24.517], [1.726, 9.89, 20.184], [3.156, 9.634, 24.464], [7.108, 2.618, 20.714], [0.379, 0.885, 22.709], [3.098, 0.895, 22.514], [0.12, 6.146, 18.685], [1.218, 6.149, 17.049], [1.854, 4.378, 24.099], [8.399, 2.633, 24.472], [5.218, 4.479, 15.529], [0.39, 7.882, 22.7], [9.567, 2.777, 17.04], [8.362, 7.883, 22.499], [8.432, 1.02, 20.411], [4.107, 3.063, 16.554], [9.98, 0.912, 19.11], [0.715, 9.628, 24.516], [1.73, 2.15, 17.673], [1.194, 7.638, 19.453], [4.282, 9.656, 20.884], [0.263, 9.312, 15.306], [3.905, 10.382, 11.823], [5.558, 10.408, 13.843], [9.414, 9.599, 17.117], [1.831, 9.954, 12.552], [4.293, 3.723, 11.642], [4.017, 3.884, 18.529], [1.262, 4.627, 19.352], [2.349, 9.339, 14.366], [7.64, 4.019, 16.856], [10.007, 2.736, 13.167], [5.493, 6.28, 19.06], [4.38, 9.286, 15.088], [9.054, 4.764, 15.294], [4.034, 8.079, 18.76], [2.399, 4.051, 15.805], [8.497, 9.637, 14.453], [0.211, 3.14, 15.082], [7.653, 8.52, 16.102]]}, "notes_on_the_results": {"known_limit": "Where our DFT code holds a lanthanide's 4f shell in the core, it uses pslibrary's PAW files with an added f projector. That projector was set by agreement with VASP, so a repeat in VASP isn't wholly independent. "}, "run_times": ["melt and quench of 2 cells with the learned potential PET-MAD, 64 runs (164 atoms): 1,965 to 4,419 s each on 4 vCPUs (AMD EPYC, Intel Xeon).", "r²SCAN relaxation in our DFT code, 128 runs (164 atoms): 109 to 863 s each on 16 vCPUs (AMD EPYC, Intel Xeon).", "HSE06 single point in our DFT code, 4 runs (164 atoms): 542 to 845 s each on 16 vCPUs (AMD EPYC, Intel Xeon)."]}